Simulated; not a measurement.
{"formula": "LiCeZrS4", "space_group": "Imma", "property": "orbital make-up of the electronic states", "method": {"name": "r²SCAN, with Löwdin's projections of the states", "program": "our DFT code", "known_error": "In our tests on 61 crystals, our DFT code and VASP agreed within 0.05 eV on a centre and 1 point on a share nine times in ten, but another choice of orbitals often changes a share by 10 to 60% of itself, and typically moves a centre by 0.1 eV, or by 0.3 for an early metal's d and 0.7 for a metal's p."}, "notes": ["Our DFT code projects the states on free atoms' orbitals, made orthogonal by Löwdin's method, and our own script averages over energy, so counts and shares are approximate.", "A shell's centre is the mean energy of the middle 80% of its filled states, over all its element's atoms, and its marks are the means around their 10% and 90% points. Its count includes its share of the bonds, so a formally empty shell has one too.", "Energies are from the Fermi level, and states are counted down to −12 eV, or −17 for Ce 5d, Zr 4d and S 3p. A shell may have gaps between its marks, so its centre is a mean and needn't be a level. Weight in a distant band can pull a mark far out, and the centre too.", "Densities of states are of both spins, and are converged to about 5%, except beside narrow peaks and in dips. Those at the Fermi level are averaged over about 0.1 eV, so beside a steep edge they take in its tail.", "The rest of the states lies in shells that aren't named, such as most elements' outer s, or in no orbital, as between the atoms. Most metals' empty p shells aren't projected on, so their neighbours' counts and shares take in part of that weight.", "The d shell of Ce is wide enough to take in part of the neighbours' states, so its weight in the filled states and at the Fermi level can be too high.", "These states are calculated without spin–orbit coupling, which would split Ce 4f.", "The remaining notes are on the crystal's structure and ground state.", "r²SCAN leaves the 4f electron of trivalent Ce at the Fermi level, which can make an insulator a metal. A partly filled 4f shell has several states in r²SCAN, and a calculation can end in one that is up to 0.1 eV per atom above the lowest.", "r²SCAN can give a metal moments that are too large, or that the real one lacks, and can choose the wrong order."], "caution": "The crystal's structure or ground state is in some doubt; see the notes after the results.", "structure": {"cell": {"a": 7.547, "b": 8.215, "c": 11.237}, "sites": [["Li", "4e", 0, 0.25, 0.62], ["Ce", "4a", 0, 0, 0], ["Zr", "4c", 0.25, 0.25, 0.25], ["S", "8h", 0, 0.0312, 0.2518], ["S", "8i", 0.2522, 0.25, 0.0218]], "relaxed_in": "r²SCAN", "starting_structure": "a calculated one from the Alexandria database"}, "values": {"filled_shells": {"Ce 5d": {"electrons_per_atom": 1.7, "centre_eV": null, "lower_mark_eV": null, "upper_mark_eV": -2.7}, "Ce 4f": {"electrons_per_atom": 1.2, "centre_eV": -0.41, "lower_mark_eV": -2.6, "upper_mark_eV": 0.0}, "Zr 4d": {"electrons_per_atom": 2.5, "centre_eV": null, "lower_mark_eV": null, "upper_mark_eV": -3.0}, "S 3p": {"electrons_per_atom": 4.7, "centre_eV": -3.46, "lower_mark_eV": -4.7, "upper_mark_eV": -2.2}}, "states_at_the_fermi_level_per_eV_per_atom": null, "mean_states_per_eV_per_atom_in_ranges_from_the_fermi_level": {"−1.5 to 0 eV": 0.095, "−0.3 to 0 eV": 0.48, "0 to 0.3 eV": 0.16, "0 to 1.5 eV": 0.72}, "shares_at_the_fermi_level_percent": {"Ce 4f": 92, "Zr 4d": 5, "S 3p": 1, "Ce 5d": 1, "the rest": 1}, "states_at_the_fermi_level_per_eV_per_atom_of_its_element": null}, "ground_state": {"method": "r²SCAN", "program": "our DFT code", "energy_above_hull_meV_per_atom": 70, "magnetic_order": "ferromagnetic", "kind_of_order_is_decided_in_this_method": false}, "notes_on_the_results": {"notes": ["Part of Ce 5d lies far down, among the s bands, which pull its lower mark down to −13.2 eV, and can pull its centre too, which comes out at −4.84 eV, so neither is given as a value.", "Part of Zr 4d lies far down, among the s bands, which pull its lower mark down to −10.7 eV, and can pull its centre too, which comes out at −4.53 eV, so neither is given as a value.", "No value is given for the states at the Fermi level, since the states vary too steeply with energy there for an average to describe them.", "Within 1.5 eV of the Fermi level the density of states, per eV and atom and averaged over about 0.1 eV, is highest (1.31) at +1.00 eV. Unaveraged, it is under 0.002, as in a gap or a very light band, from about −1.79 to −0.19 eV.", "The remaining notes are on the crystal's structure and ground state.", "The magnetic order is undecided, since the lowest states are too close to rank with confidence."]}, "run_times": {"this_property": ["Our DFT code, r²SCAN single point with density of states (14 atoms, 7×7×7 k-mesh, 12×12×12 k-mesh for the density of states, spin-polarised): 3.4 min on 16 vCPUs (Intel Xeon)."]}}